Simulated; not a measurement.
{"formula": "RbPuTiCl6", "space_group": "C2/c", "property": "magnetic ground state among collinear orders", "method": {"name": "r²SCAN+U+rVV10 (U = 1.4 eV on Ti)", "program": "dft", "known_error": "On oxides and halides with a U in our tests, it told rightly whether a magnet has a net moment or is an antiferromagnet in 158 of 184, missed measured ordered moments by 0.3 μB on average, and gave an order to 10 of 11 that really have none."}, "notes": ["The moments are spins alone, and a site's is that within a sphere whose radius is about 0.4 of its atom's shortest bond.", "The values with spin–orbit coupling rest on a further run, with no atom moved and the spins started along c. All the others leave it out. A small change in an actinide's spin doesn't show that the coupling matters little.", "A partly filled 5f shell has several states in r²SCAN, and a calculation can end in one that is up to 0.1 eV per atom above the lowest, with another gap and another ranking of the magnetic orders.", "The moments on plutonium are the spins alone, without the orbital moment, which opposes the spin and is usually as large or larger. The real moments on plutonium, and their order, may be quite different, or they may vanish. With five 5f electrons plutonium's real moment is about 1 μB at most, and with six it is zero, so a larger spin here doesn't mean a larger real moment.", "r²SCAN puts the filled 5f levels of plutonium too high and the empty ones too low, so the real gap may be much wider than r²SCAN's, as it was by 1.5 to 2 eV in our tests of three dioxides.", "With a U, an order of the d orbitals can distort a crystal far more than it really does."], "caution": "Some of these results are doubtful; see the notes after them.", "values": {"magnetic_order": "ferromagnetic", "kind_of_order_is_decided_in_this_method": false, "net_moment_μB_per_formula_unit": 7.0, "magnetisation_T": 0.29, "site_moments_μB": {"Pu": 4.79, "Ti": 1.49}, "with_spin_orbit": {"sizes_of_spin_moments_μB": {"Pu": 4.61, "Ti": 1.51}, "net_spin_moment_μB_per_formula_unit": 6.85}, "without_it_on_the_same_k_points": {"sizes_of_spin_moments_μB": {"Pu": 4.79, "Ti": 1.49}, "net_spin_moment_μB_per_formula_unit": 7.0}, "list_of_orders": [{"order": "parallel spins", "energy_meV_per_magnetic_atom": 0}, {"order": "spins opposed in none of the Pu–Ti pairs at 3.82 Å, none at 4.00 Å and half at 7.09 Å", "energy_meV_per_magnetic_atom": 0.0}, {"order": "spins opposed in none of the Pu–Ti pairs at 3.82 Å, none at 4.00 Å and all at 7.09 Å", "energy_meV_per_magnetic_atom": 0.2}, {"order": "spins opposed in none of the Pu–Ti pairs at 3.82 Å, half at 4.00 Å and half at 7.09 Å", "energy_meV_per_magnetic_atom": 2.0}, {"order": "spins opposed in all of the Pu–Ti pairs at 3.82 Å, half at 4.00 Å and half at 7.09 Å", "energy_meV_per_magnetic_atom": 23}, {"order": "Pu opposed to Ti (spins opposed in all of the Pu–Ti pairs at 3.82 Å, all at 4.00 Å and all at 7.09 Å)", "energy_meV_per_magnetic_atom": 31}]}, "structure": {"cell": {"a": 6.945, "b": 11.596, "c": 14.185, "beta": 90.42}, "sites": [["Rb", "4a", 0, 0, 0], ["Pu", "4e", 0, 0.3349, 0.25], ["Ti", "4e", 0, 0.6646, 0.25], ["Cl", "8f", 0.1304, 0.4893, 0.8607], ["Cl", "8f", 0.1699, 0.1836, 0.8517], ["Cl", "8f", 0.2055, 0.178, 0.3561]], "relaxed_in": "r²SCAN+U+rVV10 (U = 1.4 eV on Ti)", "starting_structure": "a calculated one from the Alexandria database"}, "ground_state": {"method": "r²SCAN+U+rVV10", "program": "dft", "energy_above_hull_meV_per_atom": 52}, "notes_on_the_results": {"notes": ["By their coarse meshes of k-points, the list's energies can be several meV off.", "The crystal's relaxation began in space group P-31c with 18 atoms in the primitive cell, and didn't keep that symmetry.", "The magnetic order is undecided, since the lowest states are too close to rank with confidence. One of them has opposed spins and no net moment, and the values are for another.", "This is the lowest state found from 19 collinear starts. The list's distances and energies, per Pu or Ti atom, are from rougher runs with fewer k-points, on the structure relaxed from parallel spins. The list leaves out further states, from +2.0 up.", "The electrons with a U may settle in several states, and this is the lowest that a search found in this cell. The orbitals with a U have less symmetry than the starting structure, and the atoms were free to follow. A run that starts from free atoms' orbitals, with high parallel spins, ends instead in another insulating state. That lies 8 meV per atom above the lowest state that a search of the orbitals finds, with both on a starting guess that a learned potential had relaxed and DFT hadn't."]}}